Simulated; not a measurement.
{"formula": "Rb7O2Br3", "space_group": "I4/mmm", "property": "spin–orbit splittings at the band edges", "method": {"name": "r²SCAN with spin–orbit coupling", "program": "dft", "known_error": "In our tests on 11 semiconductors with no atom heavier than tellurium, r²SCAN's split-off energies were typically 5% under the measured ones (in Carrier and Wei, arXiv:cond-mat/0403409), while its gaps are usually too narrow, and its spin splittings have had only one test against measurement (Sakano et al., arXiv:1205.3005)."}, "notes": ["The bands, and so the gap, were made self-consistent with spin–orbit coupling, with no atom moved.", "The crystal has an inversion, which with time reversal keeps every level twofold, so no band's spins are split."], "caution": "The crystal's structure or ground state is in some doubt; see the notes after the results.", "structure": {"cell": {"a": 5.403, "c": 27.801}, "sites": [["Rb", "2a", 0, 0, 0], ["Rb", "4e", 0, 0, 0.1933], ["Rb", "8g", 0, 0.5, 0.0952], ["O", "4e", 0, 0, 0.0989], ["Br", "2b", 0, 0, 0.5], ["Br", "4e", 0, 0, 0.3189]], "relaxed_in": "r²SCAN+rVV10", "starting_structure": "a calculated one from the Open Quantum Materials Database"}, "values": {"r²SCAN_gap_without_the_coupling_eV": 0.92, "r²SCAN_gap_with_the_coupling_eV": 0.92, "valence_top_at": "Γ", "conduction_bottom_at": "Γ", "valence_spin_splitting_meV": 0, "valence_spin_splitting_coefficient_α_eV_Å": 0, "conduction_spin_splitting_meV": 0, "conduction_spin_splitting_coefficient_α_eV_Å": 0}, "ground_state": {"method": "r²SCAN+rVV10", "program": "dft", "energy_above_hull_meV_per_atom": 17, "magnetic_order": "none"}, "notes_on_the_results": {"notes": ["Without the coupling, neither edge is a threefold level that lies clear of the other bands, so no split-off energy is given.", "The remaining notes are on the crystal's structure and ground state.", "At its size, the gap in r²SCAN+rVV10 is typically 20 to 40% too narrow, by our tests, and can be under half the real one."]}, "run_times": {"this_property": ["r²SCAN single point, 2 runs (12 atoms): 7 s (25 k-points) and 15 s (100 k-points) on 4 vCPUs (Intel Xeon).", "r²SCAN single point with band energies (12 atoms, 64 k-points, bands at 51 k-points): 13 s on 16 vCPUs (Intel Xeon).", "r²SCAN single point with band energies (12 atoms, 64 k-points, bands at 8 k-points): 14 s on 4 vCPUs (Intel Xeon).", "r²SCAN+SOC single point with band energies (12 atoms, 49 k-points, with a search for the band edges over many further k-points): 20 s on 16 vCPUs (Intel Xeon).", "Together these used 11 vCPU-minutes."]}}